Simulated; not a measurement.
{"material": "GaN with Ca on 33.3% of the cation sites and Nb on 16.7% of the cation sites, stress-free", "series": ["GaN with 16 X on cation sites and 8 Nb on cation sites, in a cell of 48 formula units, stress-free: the element X changes", "GaN with 2n Ca on cation sites and n Nb on cation sites, in a cell of 48 formula units, stress-free: the number n changes", "GaN with 16 Ca on cation sites and 8 X on cation sites, in a cell of 48 formula units, stress-free: the element X changes"], "method": "Plane-wave PAW DFT in our DFT code, with static nuclei, in a neutral periodic cell of 48 formula units, Ga24Ca16Nb8N48. Structures were searched with the learned potential PET-MAD, which also proposed the steps, and relaxed on r²SCAN+rVV10's forces at the k-point (¼, ¼, ¼). Values in r²SCAN, PBEsol and LDA are each relaxed again in that functional, on its own lattice, and HSE06's are single points on the r²SCAN+rVV10 structures. Energies, gaps and charges are taken on four k-points that include Γ, after a search for lower electronic states, which also tries spin in the main method, and in the others if the gap is narrow. A gap is between the last filled and the first empty level there, a defect's included. The smooth cutoff is centred at 570 eV, or 510 eV in HSE06. The cell's size and c/a are free, and it keeps its hexagonal or cubic shape. The cations are in one fixed quasi-random arrangement. Coordinations are Hoppe's effective ones, with their weighted bond lengths. The layered structure is the wurtzite's own cell, relaxed with each column's mean buckling held at zero, so it needn't be a minimum. Rock salt and zinc blende have a quasi-random arrangement of their own. Two cells' levels are lined up by the mean electrostatic potential at their N atoms. There is no vibrational, surface or interface energy.", "known_errors": ["The checks against measurements give mean differences, for r²SCAN+rVV10 unless another method is named. Our marks were set beforehand. A value's is in brackets, and changes between compositions or stresses have to be within 50% of their size, with 80% going the right way.", "The lattice constant a, against AlScN and GaScN films: 0.8% off on 13 values (mark 1%); the changes are 31% off; 9 of 9 go the right way. This met our marks.", "The ratio c/a, against AlScN, AlBN, GaScN and ZnMgO films: 0.9% off on 20 values (mark 1.5%); the changes are 33% off; 12 of 12 go the right way. This met our marks.", "The HSE06 gap, against AlScN, AlBN, AlYN and ZnMgO films: 12% off on 13 values (mark 10%); the changes are 39% off; 7 of 8 go the right way. This missed our marks.", "The dopant's share past which rock salt is lower than wurtzite, against where it first appears in films: 33% off on 4 values (mark 25%). This missed our marks. It's 49% against 35 to 40% in AlScN, 37% against 58% in ZnMgO, and 19% against 30% in AlCrN.", "Other dopants weren't checked, nor the effects of vacancies or strain.", "VASP's r²SCAN+rVV10 differs by 1% on 7 energies (of 339 meV per formula unit on average).", "In undoped crystals, on 33 energies (of 350 meV per formula unit on average), the differences from the RPA are 3% for r²SCAN+rVV10, 5% for r²SCAN, 9% for PBEsol, 6% for LDA and 4% for HSE06.", "A doped cell's stress-free phases are searched twice, the second time harder. So a lower form may remain.", "Another quasi-random arrangement of the dopants changed 36 energies between phases by 5% on average, and 27 meV per formula unit at most."], "doubts": ["Some of these results are doubtful; see the notes after them."], "energy_over_the_wurtzite_phase_meV_per_formula_unit": {"layered hexagonal (held flat)": {"r²SCAN+rVV10": 117.1, "r²SCAN": 126.9, "PBEsol": 97.5, "LDA": 95.3, "HSE06": 132.1, "methods_agree_on_the_sign": "yes"}, "rock salt": {"r²SCAN+rVV10": 105.9, "PBEsol": 96.9, "LDA": 84.3, "HSE06": 163.0, "methods_agree_on_the_sign": "yes among these, but there is no value in r²SCAN"}, "zinc blende": {"r²SCAN+rVV10": 44.8, "r²SCAN": 46.4, "PBEsol": 42.3, "LDA": 52.6, "HSE06": 46.7, "methods_agree_on_the_sign": "yes"}}, "lowest_of_these": {"r²SCAN+rVV10": "wurtzite", "r²SCAN": "wurtzite", "PBEsol": "wurtzite", "LDA": "wurtzite", "HSE06": "wurtzite"}, "changes": {"from": "GaN, stress-free", "the layered hexagonal (held flat) phase's energy over the wurtzite phase's, in meV per formula unit": {"r²SCAN+rVV10": -373.1, "r²SCAN": -368.5, "PBEsol": -370.6, "LDA": -391.7, "HSE06": -357.6, "methods_agree_on_the_sign": "yes"}, "the rock salt phase's energy over the wurtzite phase's, in meV per formula unit": {"r²SCAN+rVV10": -785.4, "PBEsol": -763.6, "LDA": -796.3, "HSE06": -792.1, "methods_agree_on_the_sign": "yes among these, but there is no value in r²SCAN"}, "the zinc blende phase's energy over the wurtzite phase's, in meV per formula unit": {"r²SCAN+rVV10": 31.1, "r²SCAN": 32.4, "PBEsol": 30.7, "LDA": 41.8, "HSE06": 27.8, "methods_agree_on_the_sign": "yes"}, "the wurtzite phase's gap, in eV": {"r²SCAN+rVV10": -1.04, "r²SCAN": -1.03, "PBEsol": -0.85, "LDA": -0.79, "HSE06": -1.21, "methods_agree_on_the_sign": "yes"}, "the wurtzite phase's last filled and first empty levels, in eV": {"HSE06": [0.58, -0.63]}}, "phases": {"wurtzite": {"search": "PET-MAD relaxed 75 starts, of which 75 kept this phase, and r²SCAN+rVV10 refined 7.", "r²SCAN+rVV10": {"a_A": 3.466, "c_A": 5.309, "c_over_a": 1.532, "mean_u": 0.3902, "least_and_most_buckling_of_a_column_A": [0.2, 0.89], "volume_per_cation_site_A3": 27.62, "by_element": {"Ga": {"coordination": 3.6, "bond_A": 1.953, "bader_charge_e": 1.6}, "Nb": {"coordination": 3.9, "bond_A": 1.958, "bader_charge_e": 2.32}, "Ca": {"coordination": 3.9, "bond_A": 2.3, "bader_charge_e": 1.45}, "N": {"coordination": 3.1, "bond_A": 1.993, "bader_charge_e": -1.67}}}, "r²SCAN": {"a_A": 3.476, "c_A": 5.353}, "PBEsol": {"a_A": 3.461, "c_A": 5.326}, "LDA": {"a_A": 3.415, "c_A": 5.212}, "gap_eV": {"r²SCAN+rVV10": 1.33, "r²SCAN": 1.33, "PBEsol": 1.04, "LDA": 1.34, "HSE06": 2.05}}, "layered hexagonal (held flat)": {"r²SCAN+rVV10": {"a_A": 3.672, "c_A": 4.523, "c_over_a": 1.232, "mean_u": 0.5, "least_and_most_buckling_of_a_column_A": [0.0, 0.0], "volume_per_cation_site_A3": 26.4, "by_element": {"Ga": {"coordination": 4.0, "bond_A": 2.006, "bader_charge_e": 1.61}, "Nb": {"coordination": 4.4, "bond_A": 2.023, "bader_charge_e": 2.36}, "Ca": {"coordination": 4.8, "bond_A": 2.328, "bader_charge_e": 1.44}, "N": {"coordination": 3.7, "bond_A": 2.066, "bader_charge_e": -1.68}}}, "r²SCAN": {"a_A": 3.707, "c_A": 4.51}, "PBEsol": {"a_A": 3.676, "c_A": 4.498}, "LDA": {"a_A": 3.641, "c_A": 4.455}, "gap_eV": {"r²SCAN+rVV10": 1.39, "r²SCAN": 1.76, "PBEsol": 1.13, "LDA": 1.08, "HSE06": 2.07}, "last_filled_and_first_empty_levels'_shifts_from_the_wurtzite_phase_eV": {"HSE06": [-0.37, -0.35]}}, "rock salt": {"search": "PET-MAD relaxed 51 starts, of which 50 kept this phase, and r²SCAN+rVV10 refined 2.", "r²SCAN+rVV10": {"a_A": 4.568, "volume_per_cation_site_A3": 23.83, "by_element": {"Ga": {"coordination": 4.3, "bond_A": 2.04, "bader_charge_e": 1.6}, "Nb": {"coordination": 4.5, "bond_A": 2.043, "bader_charge_e": 2.39}, "Ca": {"coordination": 5.5, "bond_A": 2.417, "bader_charge_e": 1.45}, "N": {"coordination": 3.8, "bond_A": 2.093, "bader_charge_e": -1.68}}}, "PBEsol": {"a_A": 4.559}, "LDA": {"a_A": 4.512}, "gap_eV": {"r²SCAN+rVV10": 1.72, "PBEsol": 1.38, "LDA": 1.33, "HSE06": 2.41}, "last_filled_and_first_empty_levels'_shifts_from_the_wurtzite_phase_eV": {"HSE06": [-0.52, -0.16]}}, "zinc blende": {"search": "PET-MAD relaxed 51 starts, of which 51 kept this phase, and r²SCAN+rVV10 refined 2.", "r²SCAN+rVV10": {"a_A": 4.794, "volume_per_cation_site_A3": 27.55, "by_element": {"Ga": {"coordination": 3.8, "bond_A": 1.967, "bader_charge_e": 1.59}, "Nb": {"coordination": 3.8, "bond_A": 1.942, "bader_charge_e": 2.28}, "Ca": {"coordination": 3.9, "bond_A": 2.303, "bader_charge_e": 1.45}, "N": {"coordination": 3.1, "bond_A": 1.994, "bader_charge_e": -1.66}}}, "r²SCAN": {"a_A": 4.807}, "PBEsol": {"a_A": 4.792}, "LDA": {"a_A": 4.744}, "gap_eV": {"r²SCAN+rVV10": 1.08, "r²SCAN": 1.09, "PBEsol": 0.84, "LDA": 0.86, "HSE06": 1.7}, "last_filled_and_first_empty_levels'_shifts_from_the_wurtzite_phase_eV": {"HSE06": [0.0, -0.36]}}}, "r²SCAN+rVV10_structure_of_the_wurtzite_phase": {"cell_A": [[10.398, 0.0, 0.0], [0.0, 12.007, 0.0], [0.0, 0.0, 10.618]], "fractional_positions": {"Ga": "0.9866 0.0086 0.9837; 0.1514 0.2410 0.9922; 0.9945 0.0024 0.5043; 0.1595 0.2581 0.4987; 0.9957 0.1708 0.7509; 0.1473 0.4111 0.7679; 0.0001 0.6675 0.2707; 0.9894 0.4666 0.5155; 0.9544 0.6365 0.7325; 0.3437 0.1725 0.2661; 0.5129 0.4260 0.2678; 0.5046 0.2593 0.5030; 0.5127 0.9257 0.2782; 0.5059 0.9648 0.7597; 0.8280 0.2406 0.9838; 0.6719 0.0047 0.5081; 0.8341 0.2507 0.5069; 0.6731 0.1680 0.7531; 0.8253 0.3980 0.7579; 0.6666 0.4907 0.9889; 0.8305 0.9198 0.2730; 0.6889 0.4827 0.5060; 0.8362 0.7413 0.4972; 0.6802 0.6334 0.7547", "Nb": "0.9961 0.1588 0.2493; 0.1630 0.7609 0.4896; 0.1697 0.9313 0.7509; 0.3242 0.1810 0.7384; 0.3432 0.6743 0.2683; 0.3174 0.6584 0.7570; 0.6675 0.1664 0.2604; 0.6763 0.6694 0.2539", "Ca": "0.1547 0.4172 0.2256; 0.9837 0.5093 0.9692; 0.1544 0.7566 0.0058; 0.1679 0.9298 0.2377; 0.3444 0.0139 0.0052; 0.5045 0.2591 0.9932; 0.3410 0.0100 0.4808; 0.4959 0.4356 0.7387; 0.3250 0.4983 0.0056; 0.5213 0.7338 0.9622; 0.3199 0.4870 0.4887; 0.5278 0.7445 0.5244; 0.6774 0.9926 0.0053; 0.8331 0.4224 0.2301; 0.8645 0.7413 0.0026; 0.8338 0.9069 0.7365", "N": "0.9718 0.0100 0.1964; 0.1646 0.2093 0.1818; 0.9964 0.1593 0.4379; 0.1305 0.4015 0.4374; 0.0246 0.0179 0.6855; 0.1531 0.2521 0.6865; 0.9937 0.1658 0.9377; 0.1511 0.3905 0.9493; 0.9915 0.5404 0.1784; 0.1769 0.7387 0.2350; 0.0034 0.6707 0.4601; 0.1411 0.9143 0.4504; 0.9853 0.4762 0.6995; 0.1980 0.7816 0.6717; 0.0292 0.6778 0.8762; 0.1538 0.9421 0.9286; 0.3651 0.0151 0.2318; 0.5117 0.2549 0.2203; 0.3317 0.2048 0.4461; 0.5300 0.4119 0.4505; 0.3290 0.0171 0.7056; 0.4964 0.2357 0.6883; 0.3109 0.1859 0.9118; 0.5085 0.4338 0.9480; 0.3546 0.5162 0.2396; 0.5103 0.7585 0.2248; 0.3276 0.6831 0.4494; 0.5304 0.9224 0.4551; 0.2835 0.5045 0.7102; 0.4977 0.6749 0.7232; 0.3211 0.6728 0.9309; 0.5003 0.9155 0.9185; 0.6725 0.0074 0.2283; 0.8303 0.2264 0.1885; 0.6742 0.1704 0.4466; 0.8368 0.4010 0.4477; 0.6563 0.0195 0.6858; 0.8357 0.2402 0.6894; 0.6807 0.1660 0.9299; 0.8136 0.3926 0.9440; 0.6484 0.5211 0.1886; 0.8369 0.7618 0.2286; 0.6958 0.6408 0.4294; 0.8366 0.9199 0.4611; 0.6969 0.4871 0.6831; 0.8131 0.7231 0.6718; 0.7092 0.6348 0.9315; 0.8572 0.9164 0.9439"}}, "notes_on_the_results": {"doubts": ["In r²SCAN, the rock salt phase distorted past our own limit of 0.40 Å rms. It ended 0.43 Å rms from that lattice's sites."]}, "run_times": ["one phase's search with PET-MAD, and its r²SCAN+rVV10 relaxations in our DFT code, 6 runs (96 atoms): 153 to 1,055 s each on 8 vCPUs (AMD EPYC 9755, Intel Xeon).", "one route's r²SCAN+rVV10 relaxations and elastic bands in our DFT code, with starts and steps from PET-MAD (96 atoms): 1,219 s on 8 vCPUs (AMD EPYC 9755).", "r²SCAN+rVV10 single points in our DFT code, with a search for lower electronic states and Bader charges (96 atoms): 1,283 s on 8 vCPUs (AMD EPYC 9755).", "the phases, bands and saddle relaxed again in r²SCAN, in our DFT code, with steps from PET-MAD (96 atoms): 1,296 s on 8 vCPUs (AMD EPYC 9755).", "r²SCAN single points in our DFT code, with a search for lower electronic states (96 atoms): 465 s on 8 vCPUs (AMD EPYC 9755).", "the phases, bands and saddle relaxed again in PBEsol, in our DFT code, with steps from PET-MAD (96 atoms): 1,138 s on 8 vCPUs (AMD EPYC 9755).", "PBEsol single points in our DFT code, with a search for lower electronic states (96 atoms): 127 s on 8 vCPUs (AMD EPYC 9755).", "the phases, bands and saddle relaxed again in LDA, in our DFT code, with steps from PET-MAD (96 atoms): 1,287 s on 8 vCPUs (AMD EPYC 9755).", "LDA single points in our DFT code, with a search for lower electronic states (96 atoms): 134 s on 8 vCPUs (AMD EPYC 9755).", "HSE06 single points in our DFT code, with a search for lower electronic states (96 atoms): 163 s on one H100."]}